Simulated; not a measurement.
{"formula": "CsSnICl2", "space_group": "P2_1/m", "property": "electric field gradients and quadrupole couplings", "method": {"name": "r²SCAN+rVV10", "program": "dft", "known_error": "In our tests on 74 crystals, 83 quadrupole couplings of various elements lay typically 10% from the measured ones, and within 25% four times in five, though small ones can be far off."}, "notes": ["The gradients are for atoms at rest. Vzz is the tensor's principal value of largest size. A coupling is the size of eQVzz/h, for the isotope's tabulated quadrupole moment Q (Stone, IAEA, INDC(NDS)-0833, 2021).", "Spin–orbit coupling is left out, which can move the gradients at and beside Sn and I. In our tests it moved some heavy elements' by next to nothing, and Bi's in Bi₂Se₃ by over half.", "The remaining notes are on the crystal's structure and ground state.", "The gap of a halide in r²SCAN+rVV10 is typically 25 to 35% too narrow, by our tests.", "With spin–orbit coupling a gap in r²SCAN+rVV10 is usually too narrow, so it needn't be nearer the real one than the gap without."], "values": {"sites": {"Cs": {"Vzz_1e21_V_per_m2": 1.11, "asymmetry": 0.32, "isotope": "133Cs", "quadrupole_coupling_size_MHz": 0.092, "highest_NQR_line_MHz": 0.02}, "Sn": {"Vzz_1e21_V_per_m2": -14.8, "asymmetry": 0.1}, "I": {"Vzz_1e21_V_per_m2": 39.0, "asymmetry": 0.12, "isotope": "127I", "quadrupole_coupling_size_MHz": 648, "highest_NQR_line_MHz": 194}, "Cl": {"Vzz_1e21_V_per_m2": 12.4, "asymmetry": 0.06, "Vzz_axis": "towards a neighbouring Sn", "isotope": "35Cl", "quadrupole_coupling_size_MHz": 24.4, "highest_NQR_line_MHz": 12.2}}}, "structure": {"cell": {"a": 6.354, "b": 7.214, "c": 8.432, "beta": 104.17}, "sites": [["Cs", "2e", 0.1996, 0.25, 0.3267], ["Sn", "2e", 0.3784, 0.25, 0.8938], ["I", "2e", 0.8373, 0.25, 0.8715], ["Cl", "4f", 0.2963, -0.0036, 0.6868]], "relaxed_in": "r²SCAN+rVV10", "starting_structure": "a calculated one, made by putting other elements into a structure from the Materials Project or the Crystallography Open Database and relaxing it with the learned potential PET-OMat"}, "ground_state": {"method": "r²SCAN+rVV10", "program": "dft", "energy_above_hull_meV_per_atom": 13, "magnetic_order": "none"}, "notes_on_the_results": {"notes": ["Among the atoms of Cl, Vzz lies along 2 different directions.", "By Löwdin's projections, Cl's p orbital along the axis of Vzz holds 1.65 electrons, and the two across it 1.88 each on average. These counts move charge from anions to cations, so they compare only between sites with like neighbours, and to about 0.03 electron. In our tests such counts followed large changes of a gradient, but not always those of about 10%."]}, "run_times": {"this_property": ["r²SCAN+rVV10 single point with electric field gradients (10 atoms, 120 k-points): 5 s on 16 vCPUs (AMD EPYC).", "r²SCAN+rVV10 single point (10 atoms, 120 k-points): 12 s on 16 vCPUs (Intel Xeon).", "Together these used 4.5 vCPU-minutes."]}}